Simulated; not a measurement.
{"material": "amorphous Si₄O₅N₂", "defect": "Fe in place of Si", "method": "These results are calculated by density functional theory, in the hybrid HSE06 unless a key names another functional. The film is modelled by 6 periodic cells, with no surface, which were chosen from 32 for a low energy, a wide gap and few dangling bonds. First learned NEP potentials quenched them from the melt at about 4 K/ps and a chosen density, with springs against gas molecules, and the learned PET-MAD-S 1.6 annealed those. r²SCAN then aged each by keeping whichever of over 100 local disturbances lowered it, and r²SCAN+rVV10 relaxed it to zero stress. Plain r²SCAN then relaxed its atoms once more. Each site is a random Si atom of a cell. The film only relaxes about the defect, and isn't melted or annealed with it, so an impurity that was there during growth may be bonded otherwise. Our plane-wave PAW DFT code relaxed each charge at fixed volume and spin, first in r²SCAN (500 eV) from distorted starts and from the neighbouring charges' structures, and then in HSE06 (450 eV) from the best of those, at the k-point (¼, ¼, ¼), with Γ too for the band edges. Spin–orbit coupling and zero-point motion are left out. Charged cells have Kumagai and Oba's correction, and vertical levels that of Gake et al., both in our own code, with the film's dielectric constants from perturbation theory in r²SCAN, at Γ in one to three of its cells.", "known_error": "In our tests, mostly on vacancies, H and main-group guests in oxides and nitrides, a site's thermodynamic level in HSE06 moved by 0.05 eV in VASP at the same structures (root mean square), by 0.2 in a cell four times as large, and by 0.2 with 60% more starts, which moved a mean of six sites by 0.1. Most hardly moved, and a few by 1 eV or more. Those starts moved HSE06's vertical levels by 0.4 eV, and formation energies in both HSE06 and r²SCAN by 0.2, apart from two sites in Si₃N₄. Where we compared them, HSE06's gaps of such cells lay from about 1.5 eV under measured ones (SiO₂ and AlN) to about 1 over (Nb₂O₅), so whether a level near an edge is in a real film's gap isn't settled.", "check_against_measurements": "We found no measured level of an identified defect in an amorphous nitride. In HSE06, eleven vertical levels in amorphous oxides were 0.9 eV from measured absorption, photoemission and detrapping energies (root mean square), which misses our bar of 0.6, though an absorption also has the attraction that these leave out. The error in a change was 1.2 eV, against 2.1 for predicting none. HSE06's thermodynamic levels in two silicate glasses failed against redox potentials in melts: under 80% of pairs were in order, and changes were worse than predicting none. A melt compensates each charge and these cells don't, and the errors follow the defect's charge, by about 1 eV for each unit.", "warnings": ["Some of these results are doubtful; see the notes after them."], "definitions": "A level is the Fermi level at which two relaxed charges are equal in energy, whatever barrier lies between them. A vertical level keeps the atoms of its first charge, and has no attraction between electron and hole. Each method's edges are its own highest filled and lowest empty levels of the same cell with nothing added. They can be tail states, and they and the film's own traps can lie on the miscoordinated atoms that a fast quench leaves. U is the level at which a charge gains an electron less that at which it loses one. It is given only at sites where every carrier is on or beside the defect, and the spin on the Fe changes in both steps with no bond between anions made or broken, so its mean needn't be the difference of the mean levels. A carrier counts as spread if under about half of it lies in a sphere of 15 atoms' volume. So small a cell can't hold a shallow, hydrogen-like state. A state with no unpaired electron is spin-restricted. Each method has its own state of each charge, which is the lowest that it found, except that one with a spread carrier has to be 0.7 eV lower to count, and one with a carrier trapped elsewhere 0.5 eV. Charges that weren't tried can be lower, as the film itself can trap further carriers. A bond is any contact within 0.45 Å of the covalent radii's sum that no third atom bridges at over 80°. Formation energies have the Fermi level at the method's own valence edge, and exchange atoms with bcc Fe and Si. They leave out what the glass itself gained, where undoing the defect shows a gain. If the Fe held all the change, its formal valence would be the charge plus 4. An atom's spin or share is that in its Voronoi cell.", "charges_tried": ["+1", "0", "−1", "−2"], "charges_left_out_as_too_large_for_the_cell": ["−3"], "site": "6 of 6", "place_angstrom": [2.38, 4.53, 5.5], "bonds_of_the_Si_that_was_there_in_r2scan": "O at 1.59, O at 1.62, O at 1.63, O at 1.63 Å", "the_host_cells_atoms_by_number_of_bonds_in_r2scan": {"N": {"2": 1, "3": 19}, "O": {"2": 50}, "Si": {"3": 1, "4": 39}}, "structure_before_relaxing_made_from_the_r2scan_host": {"lattice_angstrom": [[11.639, 0.125, -0.219], [0.125, 11.409, -0.137], [-0.219, -0.137, 11.221]], "positions_angstrom": {"N1": [8.12, 10.41, 4.03], "N2": [9.36, 0.56, 6.52], "N3": [5.11, 6.68, 9.82], "N4": [4.92, 9.62, 1.82], "N5": [10.39, 4.58, 4.05], "N6": [7.69, 3.04, 0.42], "N7": [8.94, 5.2, 1.93], "N8": [-0.1, 7.8, 9.24], "N9": [3.77, 2.01, 8.81], "N10": [6.03, 2.82, 7.15], "N11": [2.62, 10.43, 1.35], "N12": [6.72, 1.04, 2.52], "N13": [0.15, 7.5, 0.45], "N14": [10.82, 1.34, 8.37], "N15": [5.14, 2.8, 1.83], "N16": [5.77, 8.65, 4.25], "N17": [9.09, 8.79, 10.3], "N18": [6.52, 9.17, 8.76], "N19": [7.24, 10.09, 6.27], "N20": [10.32, 3.21, 6.05], "O21": [1.63, 0.79, 9.92], "O22": [9.0, 10.52, 8.47], "O23": [10.14, 2.74, 1.54], "O24": [1.78, 6.83, 2.58], "O25": [3.99, 0.15, 11.02], "O26": [11.39, 1.98, 3.76], "O27": [6.8, 8.66, 0.02], "O28": [10.94, 6.97, 2.81], "O29": [6.47, 1.94, 9.36], "O30": [1.51, 8.33, 7.02], "O31": [6.81, 4.61, 9.1], "O32": [7.72, 3.83, 5.15], "O33": [6.71, 7.11, 2.31], "O34": [9.65, 4.24, 10.77], "O35": [1.25, 3.5, 5.06], "O36": [3.26, 4.7, 9.05], "O37": [4.26, 7.05, 2.67], "O38": [3.21, 3.71, 6.64], "O39": [8.88, 7.87, 1.41], "O40": [0.13, 2.66, 10.81], "O41": [3.54, 6.96, 7.78], "O42": [3.2, 2.75, 0.05], "O43": [8.24, 10.43, 1.23], "O44": [1.72, 5.82, 6.23], "O45": [9.09, 5.71, 6.29], "O46": [4.17, 9.08, 10.32], "O47": [1.31, 2.94, 8.44], "O48": [11.62, 4.85, 1.42], "O49": [5.34, 0.11, 7.84], "O50": [7.44, 6.06, 0.03], "O51": [4.67, 9.39, 6.62], "O52": [8.29, 7.85, 5.11], "O53": [3.16, 5.06, 4.18], "O54": [0.12, 10.09, -0.1], "O55": [5.31, 2.63, 4.48], "O56": [4.01, 0.62, 3.23], "O57": [0.45, 9.22, 2.4], "O58": [0.14, 0.42, 1.9], "O59": [3.25, 4.86, 1.61], "O60": [8.62, 7.87, 7.78], "O61": [3.39, 7.6, 5.29], "O62": [9.38, 0.69, 2.84], "O63": [10.71, 7.83, 6.32], "O64": [7.2, 1.27, 5.3], "O65": [5.22, 4.52, -0.13], "O66": [11.38, 10.12, 7.49], "O67": [0.38, 5.12, 10.25], "O68": [3.37, 9.87, 4.19], "O69": [2.34, 6.84, 10.17], "O70": [8.63, 2.96, 8.0], "Si71": [11.46, 4.39, -0.17], "Si72": [0.51, 1.89, 9.44], "Si73": [4.17, 3.78, 0.84], "Si74": [3.1, 5.95, 2.8], "Si75": [10.68, 1.49, 2.4], "Si76": [6.56, 2.73, 5.54], "Si77": [10.83, 8.68, 10.42], "Si78": [4.06, 10.2, 0.36], "Si79": [3.13, 1.33, 10.28], "Si80": [7.97, 6.51, 1.48], "Si81": [9.78, 2.12, 7.2], "Si82": [5.96, 10.03, 7.37], "Si83": [7.32, 9.12, 4.83], "Si84": [7.12, 3.17, 8.47], "Si85": [9.25, 4.4, 5.37], "Si86": [10.52, 5.41, 2.57], "Si87": [3.54, 6.28, 9.24], "Si88": [11.34, 3.29, 4.67], "Si89": [5.46, 8.11, 2.62], "Si90": [0.43, 7.6, 2.13], "Si91": [8.14, 11.36, 5.52], "Si92": [6.05, 5.34, 10.33], "Si93": [9.06, 3.79, 0.85], "Si94": [4.32, 8.9, 5.12], "Si95": [8.29, 9.09, 8.79], "Si96": [2.52, 7.18, 6.57], "Si97": [2.87, 3.36, 8.21], "Si98": [8.32, 9.03, 0.45], "Si99": [0.73, 6.69, 10.3], "Si100": [0.03, 8.41, 7.64], "Si101": [8.13, 11.3, 2.59], "Si102": [9.18, 7.32, 6.36], "Si103": [0.88, 10.41, 1.33], "Si104": [5.59, 8.34, 9.97], "Si105": [10.26, 11.23, 7.73], "Si106": [6.69, 2.3, 1.39], "Si107": [5.2, 1.7, 3.16], "Si108": [5.31, 1.65, 8.22], "Si109": [3.7, 10.49, 2.74], "Fe110": [2.38, 4.53, 5.5]}}, "gap_in_hse06_ev": 5.7, "gap_in_r2scan_ev": 4.69, "levels": [{"charges": "+1/0", "above_valence_edge_in_hse06_ev": 0.11, "below_conduction_edge_in_hse06_ev": 5.59, "above_valence_edge_in_r2scan_ev": -0.34, "notes_on_hse06": ["Here a carrier lies mainly on the film's atoms beyond the defect's first neighbours at charge +1, in a trap that the film has anyway or that the defect made."]}, {"charges": "0/−1", "above_valence_edge_in_hse06_ev": 0.9, "below_conduction_edge_in_hse06_ev": 4.8, "above_valence_edge_in_r2scan_ev": 0.86}, {"charges": "−1/−2", "above_valence_edge_in_hse06_ev": 5.26, "below_conduction_edge_in_hse06_ev": 0.44, "above_valence_edge_in_r2scan_ev": 4.82}], "vertical_levels": [{"from_charge": "0", "to_charge": "−1", "above_valence_edge_in_hse06_ev": 2.2, "below_conduction_edge_in_hse06_ev": 3.5}, {"from_charge": "−1", "to_charge": "−2", "above_valence_edge_in_hse06_ev": 6.3, "below_conduction_edge_in_hse06_ev": -0.6, "notes_on_hse06": ["Here it lies within the conduction band."]}, {"from_charge": "−2", "to_charge": "−1", "above_valence_edge_in_hse06_ev": 4.15, "below_conduction_edge_in_hse06_ev": 1.55}], "u_by_charge_in_hse06_ev": {"−1": 4.35}, "states_in_hse06": [{"charge": "+1", "unpaired_electrons": 3, "carriers": "some trapped elsewhere in the film", "lowest_of_the_charges_tried_at_fermi_levels": "below 0.11 eV", "formation_energy_in_r2scan_ev": 6.33, "correction_included_in_hse06_ev": 0.4, "bonds_of_the_added_Fe": "O at 1.74, O at 1.74, O at 1.76, O at 1.79 Å", "atoms_with_most_spin": [{"atom": "Fe110", "spin": 3.46}, {"atom": "N7", "spin": -0.55, "from_the_added_atom_angstrom": 6.0, "bonds": "Si at 1.75, Si at 1.77, Si at 1.83 Å"}, {"atom": "N5", "spin": -0.31, "from_the_added_atom_angstrom": 3.9, "bonds": "Si at 1.73, Si at 1.78, Si at 1.79 Å"}, {"atom": "O35", "spin": 0.18, "from_the_added_atom_angstrom": 1.8, "bonds": "Si at 1.59, Fe at 1.79 Å"}], "other_minima": [{"uncorrected_energy_over_this_in_hse06_ev": 0.0, "unpaired_electrons": 5}], "unpaired_electrons_tried_in_either_method": [1, 3, 5], "starts": {"HSE06": 6, "r²SCAN": 16}, "largest_force_ev_per_angstrom": 0.024, "relaxed_positions_of_atoms_that_moved_over_0.15_angstrom": {"N6": [7.77, 2.9, 0.45], "O24": [1.88, 6.93, 2.38], "O26": [10.96, 1.73, 3.87], "O27": [6.84, 8.37, -0.05], "O33": [6.86, 7.22, 2.47], "O35": [1.16, 3.29, 4.71], "O37": [4.39, 7.03, 2.53], "O38": [3.06, 3.37, 6.63], "O39": [8.97, 7.63, 1.24], "O42": [3.16, 2.63, 0.12], "O43": [7.93, 10.09, 1.37], "O50": [7.22, 5.77, 0.3], "O53": [3.13, 5.11, 3.93], "O58": [0.29, 0.46, 1.97], "O59": [3.33, 4.9, 1.4], "O62": [9.37, 0.43, 2.3], "O65": [5.18, 4.27, -0.33], "Si74": [3.17, 6.0, 2.58], "Si75": [10.65, 1.35, 2.34], "Si88": [11.24, 3.13, 4.61], "Si98": [8.3, 8.87, 0.43], "Fe110": [2.44, 4.35, 5.34]}}, {"charge": "0", "unpaired_electrons": 4, "carriers": "on or beside the defect", "lowest_of_the_charges_tried_at_fermi_levels": "above 0.11 eV and below 0.90 eV", "formation_energy_in_r2scan_ev": 5.99, "bonds_of_the_added_Fe": "O at 1.74, O at 1.74, O at 1.76, O at 1.77 Å", "atoms_with_most_spin": [{"atom": "Fe110", "spin": 3.43}, {"atom": "O35", "spin": 0.21, "from_the_added_atom_angstrom": 1.8, "bonds": "Si at 1.60, Fe at 1.76 Å"}, {"atom": "O44", "spin": 0.13, "from_the_added_atom_angstrom": 1.8, "bonds": "Si at 1.61, Fe at 1.77 Å"}, {"atom": "O53", "spin": 0.12, "from_the_added_atom_angstrom": 1.7, "bonds": "Si at 1.62, Fe at 1.74 Å"}], "unpaired_electrons_tried_in_either_method": [0, 2, 4], "starts": {"HSE06": 1, "r²SCAN": 18}, "largest_force_ev_per_angstrom": 0.023, "relaxed_positions_of_atoms_that_moved_over_0.15_angstrom": {"O24": [1.83, 6.94, 2.38], "O26": [11.09, 1.79, 3.86], "O27": [6.79, 8.49, -0.03], "O33": [6.8, 7.19, 2.4], "O35": [1.3, 3.17, 4.83], "O38": [3.15, 3.44, 6.68], "O43": [7.96, 10.25, 1.29], "O50": [7.32, 5.93, 0.17], "O53": [3.09, 5.12, 3.94], "O59": [3.29, 4.93, 1.4], "O62": [9.37, 0.5, 2.46], "O65": [5.22, 4.35, -0.27], "Si74": [3.11, 6.02, 2.59], "Fe110": [2.47, 4.36, 5.38]}}, {"charge": "−1", "unpaired_electrons": 5, "carriers": "on or beside the defect", "lowest_of_the_charges_tried_at_fermi_levels": "above 0.90 eV and below 5.26 eV", "formation_energy_in_r2scan_ev": 6.85, "correction_included_in_hse06_ev": 0.28, "bonds_of_the_added_Fe": "O at 1.83, O at 1.84, O at 1.84, O at 1.87 Å", "atoms_with_most_spin": [{"atom": "Fe110", "spin": 4.24}, {"atom": "O35", "spin": 0.17, "from_the_added_atom_angstrom": 1.8, "bonds": "Si at 1.57, Fe at 1.83 Å"}, {"atom": "O44", "spin": 0.17, "from_the_added_atom_angstrom": 1.9, "bonds": "Si at 1.58, Fe at 1.87 Å"}, {"atom": "O38", "spin": 0.17, "from_the_added_atom_angstrom": 1.8, "bonds": "Si at 1.58, Fe at 1.84 Å"}], "unpaired_electrons_tried_in_either_method": [1, 3, 5], "starts": {"HSE06": 1, "r²SCAN": 16}, "largest_force_ev_per_angstrom": 0.025, "relaxed_positions_of_atoms_that_moved_over_0.15_angstrom": {"O24": [1.84, 6.88, 2.42], "O26": [10.91, 1.77, 3.89], "O27": [6.79, 8.45, -0.06], "O33": [6.82, 7.2, 2.4], "O35": [1.22, 3.13, 4.8], "O37": [4.32, 7.14, 2.42], "O38": [3.28, 3.46, 6.7], "O39": [8.93, 7.74, 1.28], "O43": [7.89, 10.19, 1.31], "O50": [7.27, 5.92, 0.17], "O53": [3.35, 5.12, 3.88], "O58": [0.26, 0.46, 2.0], "O59": [3.3, 4.98, 1.32], "O62": [9.36, 0.45, 2.31], "O65": [5.23, 4.32, -0.3], "Si74": [3.18, 6.0, 2.59], "Si88": [11.29, 3.15, 4.64], "Fe110": [2.47, 4.36, 5.31]}}, {"charge": "−2", "unpaired_electrons": 4, "carriers": "on or beside the defect", "lowest_of_the_charges_tried_at_fermi_levels": "above 5.26 eV", "formation_energy_in_r2scan_ev": 11.67, "correction_included_in_hse06_ev": 1.31, "bonds_of_the_added_Fe": "O at 1.91, O at 1.93, O at 1.95, O at 2.03 Å", "atoms_with_most_spin": [{"atom": "Fe110", "spin": 3.67}], "other_minima": [{"uncorrected_energy_over_this_in_hse06_ev": -0.06, "unpaired_electrons": 4, "carriers": "some trapped elsewhere in the film"}], "unpaired_electrons_tried_in_either_method": [0, 2, 4], "starts": {"HSE06": 2, "r²SCAN": 17}, "largest_force_ev_per_angstrom": 0.039, "relaxed_positions_of_atoms_that_moved_over_0.15_angstrom": {"O24": [1.86, 6.91, 2.37], "O26": [10.72, 1.74, 3.91], "O27": [6.79, 8.42, -0.08], "O33": [6.85, 7.24, 2.43], "O35": [1.22, 2.92, 4.7], "O37": [4.33, 7.19, 2.29], "O38": [3.28, 3.26, 6.69], "O39": [8.94, 7.71, 1.25], "O41": [3.55, 6.88, 7.65], "O42": [3.16, 2.64, 0.17], "O43": [7.84, 10.14, 1.33], "O44": [1.59, 5.79, 6.15], "O50": [7.21, 5.88, 0.23], "O53": [3.44, 5.17, 3.8], "O58": [0.24, 0.46, 2.04], "O59": [3.31, 5.02, 1.23], "O62": [9.33, 0.41, 2.21], "O63": [10.66, 7.98, 6.32], "O65": [5.22, 4.28, -0.35], "O69": [2.28, 6.84, 10.0], "Si74": [3.21, 6.03, 2.53], "Si87": [3.48, 6.19, 9.09], "Si88": [11.32, 3.09, 4.64], "Si96": [2.44, 7.05, 6.46], "Fe110": [2.54, 4.26, 5.22]}}], "notes_on_the_results": {"warnings": ["HSE06 often shares a hole between two O in silica, as at five of our six sites of Al there, where spin resonance finds it on one."]}}